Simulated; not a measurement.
{"formula": "Bi3AsTe3", "space_group": "P2_1/m", "property": "effective masses", "method": {"name": "r²SCAN+rVV10 without spin–orbit coupling or phonons, as the bare bands' conductivity masses, averaged over each edge's carriers at 300 K", "program": "The DFT code and BoltzTraP2 26.3.1", "known_error": "In our tests on two lead chalcogenides, of whose gaps spin–orbit coupling takes much, masses without it were about four times the measured ones or more."}, "notes": ["A carrier's mass is the harmonic mean over directions.", "The distance to the next band is the least at one k-point, among the states within 0.1 eV of the edge.", "Coordinates of k are in the reciprocal axes of the conventional cell.", "The remaining notes are on the crystal's structure and ground state.", "Without spin–orbit coupling, the gap in r²SCAN+rVV10 of a compound of Pb, Bi or Po can be far wider than the real one, as it is in PbTe and Bi₂Te₃.", "With spin–orbit coupling a gap in r²SCAN+rVV10 is usually too narrow, so it needn't be nearer the real one than the gap without."], "caution": "Some of these results are doubtful; see the notes after them.", "structure": {"cell": {"a": 8.811, "b": 4.335, "c": 12.25, "beta": 90.6}, "sites": [["Bi", "2e", 0.0887, 0.25, 0.372], ["Bi", "2e", 0.1245, 0.25, 0.8703], ["Bi", "2e", 0.6139, 0.25, 0.3596], ["As", "2e", 0.1251, 0.25, 0.6265], ["Te", "2e", 0.1377, 0.25, 0.1291], ["Te", "2e", 0.6235, 0.25, 0.1186], ["Te", "2e", 0.6249, 0.25, 0.6332]], "relaxed_in": "r²SCAN+rVV10", "starting_structure": "a calculated one from the Alexandria database"}, "values": {"electron_mass_mₑ": 0.17, "electron_masses_by_direction_mₑ": {"along b": 0.12, "at 24° from [101]": 0.2, "at 6° from [10−1]": 0.26}, "electron_density_of_states_mass_mₑ": 0.35, "effective_density_of_conduction_states_at_300_K_per_cm3": 5.1e+18, "conduction_bottom_at": "near k = (0.08, 0, −0.09)", "distance_to_the_next_conduction_band_eV": 0.22, "hole_mass_mₑ": 0.67, "hole_masses_by_direction_mₑ": {"along b": 0.46, "at 12° from a": 0.64, "at 12° from the normal to the ab plane": 1.3}, "hole_density_of_states_mass_mₑ": 2.4, "effective_density_of_valence_states_at_300_K_per_cm3": 9e+19, "valence_top_at": "near k = (0.47, 0.04, −0.31)", "distance_to_the_next_valence_band_eV": 0.08}, "ground_state": {"method": "r²SCAN+rVV10", "program": "dft", "energy_above_hull_meV_per_atom": 73, "magnetic_order": "none"}, "notes_on_the_results": {"notes": ["Spin–orbit coupling, which is left out, takes much of HSE06's gap, so the real masses may be far from these, and even several times lighter.", "With spin–orbit coupling HSE06 leaves little or no gap, so the real crystal may be a semimetal without these band edges.", "The interpolation failed our checks on a uniform k-mesh of 120 points, so these masses are from one of 300, with any finer points near the band edges.", "The remaining notes are on the crystal's structure and ground state.", "The crystal's strongest bonds, judged by their lengths, formed layers before its relaxation, and now form a three-dimensional network."]}, "run_times": {"this_property": ["r²SCAN+rVV10 single point with band energies, 12 runs (14 atoms, 48 k-points): from 13 s (bands at 39 k-points) to 75 s (bands at 750 k-points) on 16 vCPUs (AMD EPYC), summing to 8.0 min.", "r²SCAN+rVV10 single point with band energies, 2 runs (14 atoms, 48 k-points, bands at 2 k-points): 18 to 22 s each on 4 vCPUs (AMD EPYC).", "BoltzTraP2, band interpolation and Boltzmann transport (14 atoms, 8 bands, 794 irreducible k-points): 21 s on 4 vCPUs (AMD EPYC).", "BoltzTraP2, band interpolation and Boltzmann transport (14 atoms, 8 bands, 2,154 irreducible k-points): 1.7 min on 32 vCPUs (AMD EPYC).", "Together these used 3.1 vCPU-hours."]}}